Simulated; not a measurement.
{"film": "amorphous InGaZnO₄", "defect": "two H in an oxygen vacancy", "method": "Plane-wave PAW DFT in VASP 6.6.1, with the potentials In_d, Ga_d_GW, Zn, O and H, at 450 eV, in a periodic amorphous cell of about 72 metal atoms, made self-consistent at the one k-point (¼, ¼, ¼). Each run begins with a rough one in PBEsol, which in a charged cell gives a BRMIX warning, as it starts from neutral atoms. Every run is a single point at a structure that r²SCAN relaxed in our DFT code, in a cell that a learned potential had quenched. A defect's structure is a minimum from a search about one site. It needn't be the lowest there, nor its charge the stable one. The cell has one defect for about 100 O, and a uniform background cancels any charge. Its O are matched to the perfect film's by the least movement, which also names any vacant site, and a distance from the defect is from the nearest of that site and its H. r²SCAN and LAK are meta-GGAs, and HSE06 is a screened hybrid. A shift is a core electron's binding energy, as XPS sees it, less its element's mean in the perfect cell. An initial-state shift has no hole, and is that of the depth of r²SCAN's 1s level, for the metals too. A shift with the hole comes from the cost in total energy of taking an electron from one atom's O 1s, In 3d, Ga 2p or Zn 2p shell and out of the cell, while the valence electrons relax, without spin, and the atoms and the other core electrons are held. That cost less the 1s level's depth is set against its mean over eight O, or two atoms of that metal, drawn at random from the perfect cell, and the difference is added to the initial-state shift. A defect's cell is aligned with the perfect one on the levels of the half of the atoms that lie furthest from the defect. The atoms described are any hydroxyl's O, the nearest metal to any H on metal and, where electrons are trapped, the nearby metal or pair of metals whose spheres gain most s electrons in r²SCAN. Beside an H, those must also match the metals that hold the electrons in our DFT code. If that leaves no O or no metal, the most changed one is added, which is that within 4 Å whose 1s level the defect moves most, up or down. In, Ga and Zn count as bonded to O within 2.65, 2.35 and 2.5 Å, and to H within 2.45, 2.2 and 2.25, and H to O within 1.3.", "film's_making": "The film is modelled by 8 cubic, periodic and stoichiometric cells of 168 atoms, with no surface and no hydrogen of their own. A learned potential cooled each from a melt, at 10 K/ps from 1,900 to 700 K, at no pressure. r²SCAN relaxed the cells to zero pressure, though a cube keeps a shear stress of about 1 GPa, and aged them: it put a vacancy (neutral, and +2) or a proton at each O, or a hydride beside each metal atom, relaxed, undid that and relaxed again, and kept any form that was over 0.04 eV lower with no O–O or metal–metal bond. A wider search can still find lower ones. A sputtered or ALD film isn't made so, and its structure may differ.", "known_errors": "An initial-state shift can have the wrong sign beside a defect: in our first 450 or so defects, r²SCAN's hole added 0.4 to 1.0 eV at a hydroxyl, and took 0.3 to 1.0 eV from a metal with trapped electrons, 0.2 ± 0.1 from a hydride's metal and 0.1 ± 0.2 from an O beside a vacancy. Beside a charged defect that was alone, with no free carriers, the shifts would be roughly 0.2 eV higher for each positive charge and lower for each negative one, which can be 100% of them, and that isn't added. The few drawn atoms leave the zero of the shifts with a hole unsure by about 0.04 eV, or 8% of a shift of 0.5 eV. In five defects' cells, a cutoff of 600 eV or four k-points moved r²SCAN's shifts by at most 0.01 eV, or 2% of their mean size. Between gases, such shifts were within about 5% of those of PySCF with all electrons, though each metal had only two or three gases. No larger cell was tried, and no second code has repeated a film.", "lab_check": "Against hydroxyls' measured O 1s shifts in eight crystalline hydroxides and oxyhydroxides, r²SCAN's were 14% (0.16 eV) off on average, mostly too small, which passes our bar of 25%. LAK's and HSE06's were 12% off. In amorphous InGaZnO₄, ZnGa₂O₄ and ZnAl₂O₄, seven separations of O 1s from a metal's line, less the same in that metal's own oxide, were 92% (0.23 eV) off in r²SCAN, which misses that bar, though the sources themselves scatter by 0.1 to 0.3 eV. The shifts of metal–metal bonds in GaSe and InSe had the right sign and were 33% too small, but are too few for a test. No shift at a vacancy or a hydride was checked.", "series": "XPS shifts: pairs of H in oxygen vacancies in amorphous InGaZnO₄", "cell": {"name": "cell 4, site 162", "atoms_with_no_defect": "In24 Ga24 Zn24 O96", "side_Å": 12.96, "film's_density_g/cm³": 5.84}, "charge": "+2", "hydrogen_is": "one H on metal and a hydroxyl", "metals_about_the_vacant_site_in_the_perfect_film": "InGaZn", "atoms_within_4_Å_of_the_defect_or_described_below,_by_their_numbers_in_this_cell,_xyz_in_Å": "the vacant site: 0.29 0.16 0.19; H 167: 0.00 0.00 0.00; H 168: 3.01 2.16 -2.12; O 95: 2.12 1.61 -2.07; O 152: 4.31 2.93 -2.49; Ga 26: -1.11 0.09 -1.19; Zn 56: 0.25 -1.74 0.53; Ga 27: 0.78 2.50 -1.13; Ga 28: 2.48 -0.26 -2.00; O 160: 3.38 3.59 -0.11; In 6: 0.12 1.51 2.30; O 128: 1.38 -1.63 -1.44; O 78: 1.73 -1.36 1.74; O 112: -0.66 1.69 -1.94; O 148: -1.67 -1.49 1.46; O 159: 0.59 2.81 0.66; O 101: 3.81 -0.06 -0.74; Zn 62: 2.23 1.49 -4.71; O 79: -2.81 0.09 -0.45; In 22: 5.55 1.48 -3.36; In 19: 5.35 3.08 -0.56; In 15: 3.85 4.15 -4.18; O 82: 1.80 3.53 -4.53; O 86: -1.34 -1.26 -2.41; O 141: 4.14 2.07 -4.98; O 114: 0.80 4.26 -1.58; O 125: 2.74 -0.41 -3.83; O 74: 2.30 1.49 2.21; O 157: -1.95 1.55 1.95; In 12: 3.31 -0.09 1.22; Ga 29: 2.88 5.21 -0.87; Ga 41: -2.96 0.00 1.51; O 98: -0.58 -3.37 -0.15; O 93: 6.26 1.38 -1.36; O 120: 2.91 5.57 -2.70; O 119: -0.09 -0.12 3.63; Zn 57: 2.40 3.32 1.48; Ga 46: 1.49 -1.26 3.56; In 20: 0.64 4.93 -3.54; In 11: -0.49 -3.14 -2.35; Zn 58: -3.17 -1.53 -1.85", "atoms": [{"line": "O 1s of atom 95", "is": "a hydroxyl's O", "neighbours_(and_how_many_O_each_metal_has)": "Ga at 1.86 Å (4 O), Ga at 1.91 Å (4 O); H at 1.046 Å", "from_the_defect_Å": 1.05, "in_the_perfect_film": "Ga at 1.83 Å (4 O), Ga at 1.84 Å (4 O), Zn at 2.02 Å (4 O)", "moved_from_there_Å": 0.44, "initial-state_shift_in_r²SCAN_eV": 1.31, "of_which_the_change_from_the_perfect_film_eV": 1.03, "shift_with_the_hole_eV": {"r²SCAN": 1.89, "LAK": 1.98, "HSE06": 1.92}}, {"line": "Ga 2p of atom 26", "is": "the nearest metal to an H on metal", "neighbours": "O at 1.82, 1.83 and 1.85 Å; H at 1.63 Å; nearest metal Zn at 2.70 Å", "from_the_defect_Å": 1.63, "in_the_perfect_film": "O at 1.81, 1.85, 1.86 and 1.87 Å; nearest metal Zn at 2.71 Å", "moved_from_there_Å": 0.17, "initial-state_shift_in_r²SCAN_eV": 0.32, "of_which_the_change_from_the_perfect_film_eV": 0.5, "shift_with_the_hole_eV": {"r²SCAN": 0.19, "LAK": 0.16, "HSE06": 0.2}}], "other_atoms_within_4_Å": {"columns": "the atom (and its neighbours), its distance from the defect in Å, its initial-state shift in r²SCAN, and the change in that from the perfect film, in eV", "rows": ["O 152 (In3) 1.56 -0.38 0.50", "Zn 56 (4 O and 1 H, was 5 O) 1.83 0.60 0.47", "Ga 27 (4 O) 2.47 0.27 0.20", "Ga 28 (4 O) 2.48 0.68 0.59", "O 160 (InGaZn) 2.50 -0.14 -0.01", "In 6 (5 O, was 6 O) 2.50 0.40 0.36", "O 128 (InGa2Zn) 2.58 0.40 0.17", "O 78 (InGaZn, was InGaZn2) 2.60 0.44 -0.30", "O 112 (InGa2) 2.66 0.35 0.55", "O 148 (InGa2Zn) 2.67 -0.06 0.15", "O 159 (InGaZn, was InGa2Zn) 2.71 0.13 0.17", "O 101 (InGaZn) 2.73 0.52 0.23", "Zn 62 (4 O) 2.78 0.15 0.31", "O 79 (InGa2Zn) 2.85 -0.02 0.05", "In 22 (5 O) 2.90 -0.12 0.08", "In 19 (5 O) 2.96 -0.09 0.14", "In 15 (6 O) 2.98 -0.09 0.03", "O 82 (In2Zn2) 3.02 -0.30 0.13", "O 86 (InGaZn) 3.03 -0.13 0.15", "O 141 (In2GaZn) 3.07 0.18 0.07", "O 114 (InGa2) 3.10 0.14 0.24", "O 125 (Ga2Zn2, was Ga2Zn) 3.10 0.89 0.65", "O 74 (In2Zn2) 3.15 0.48 -0.02", "O 157 (In2Ga) 3.16 0.06 0.12", "In 12 (5 O) 3.20 0.65 -0.08", "Ga 29 (4 O) 3.30 -0.07 0.04", "Ga 41 (5 O) 3.33 -0.07 0.02", "O 98 (In2GaZn) 3.43 0.11 0.06", "O 93 (In3) 3.43 -0.46 0.07", "O 120 (In2GaZn) 3.47 0.50 0.13", "O 119 (In3Ga) 3.47 0.33 0.13", "Zn 57 (4 O) 3.83 0.00 -0.01", "Ga 46 (4 O) 3.85 -0.11 -0.17", "In 20 (5 O) 3.91 0.17 0.08", "In 11 (6 O) 3.96 -0.03 0.07", "Zn 58 (4 O) 3.97 0.07 0.06"]}, "initial-state_shifts_in_r²SCAN_of_the_cell's_94_O_other_than_a_hydroxyl's": {"mean_change_from_the_perfect_film_of_the_20_within_4_Å_eV": 0.16, "greatest_eV": {"here": 1.07, "at_the_same_sites_in_the_perfect_film": 1.13}, "number_over_+0.8_eV": {"here": 4, "at_the_same_sites_in_the_perfect_film": 1}}, "rough_addition_to_the_shifts_beside_the_defect_if_it_were_alone,_with_no_background_or_free_carriers,_as_a_point_charge_in_the_film's_calculated_static_permittivity_eV": 0.4, "mean_seconds_for_one_hole_on_16_vCPUs,_with_the_last_two_starting_from_r²SCAN's_orbitals": {"the start in PBEsol": 348, "r²SCAN": 490, "LAK": 456, "HSE06": 2986}, "run_times": ["r²SCAN ground state, with core levels and field gradients, in VASP, 2 runs (168 to 169 atoms): 918 to 1,881 s each on 16 vCPUs (Intel Xeon).", "single points with a core hole in r²SCAN, then LAK, then HSE06, in VASP, 2 runs (169 atoms): 4,098 to 4,465 s each on 16 vCPUs (Intel Xeon).", "LAK ground state, with core levels and field gradients, in VASP (169 atoms): 913 s on 16 vCPUs (AMD EPYC).", "HSE06 ground state, with core levels and field gradients, in VASP (169 atoms): 3,573 s on 16 vCPUs (AMD EPYC)."]}